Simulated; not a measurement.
{"material": "amorphous Zr₀.₆Si₀.₄O₁.₇₁N₀.₁₉ on GaN", "family": "amorphous insulators on GaN and silicon carbide", "design": {"channel": "GaN", "host": "Zr", "guest": "Si", "share": 0.4, "nitrogen": 0.1}, "what": "band alignment of amorphous Zr₀.₆Si₀.₄O₁.₇₁N₀.₁₉ on GaN(0001)", "method": "The line-up is the mean of 10 stacks in r²SCAN, and the insulator's edges are the median of 6 vibrating cells in dielectric-dependent PBE0. All were quenched with the learned potential PET-MAD. The channel's edges are HSE06's, with spin–orbit coupling. The code is our DFT code, but for the channel's lattice and spin–orbit shift and the permittivity, which are VASP's. The interfaces are abrupt, with no interlayer. A stack has a gap if r²SCAN gives it over 0.3 eV at its one k-point. The others are averaged in, and the barriers are unsound if they are the majority. The optical permittivity is from r²SCAN in VASP.", "check_against_measurements": {"summary": "Barriers for holes were compared with 18 photoemission values from three groups, mostly of simple oxides on GaN. A change of insulator within one group's values was 0.63 eV off, against 1.03 eV for predicting no change, but among the metal oxides alone it was hardly better than predicting no change. Barriers for electrons failed the same check (1.6 eV off, no better than no change), and oxynitrides, the interface's own dipole and the other properties are unchecked.", "properties": {"barrier for holes": {"bar": "missed, with an error in a change of 0.63 eV, where 0.5 was allowed and predicting no change gives 1.03", "least_change_taken_as_resolved": "0.65 eV"}}, "failed": {"barrier for electrons": "an error in a change of 1.63 eV, against a bar of 0.50 and 1.60 for predicting no change"}}, "known_limit": "Against 12 measured cases on GaN and SiC, ten of this method's conduction edges were within about 0.8 eV, as often high as low. MgO's was about 3 eV too low, and that of an oxide of Al and Ti 1.5 eV too high. So a change in the barrier for electrons between insulators was no better than predicting none.", "caveats": ["By our own rule, a cell is partly crystallised if its cations' strongest Bragg peak is over half a perfect crystal's. Glassy ones have 0.15 to 0.4 of it, and some lie between.", "The hybrid's gaps of these glasses can miss those of real films by about 2 eV either way. Silica's is 9.9 eV against a measured 8.9 (Afanas'ev and Stesmans, 2000), and MgO's barriers on GaN are 2.3 eV for holes and 0.1 for electrons, against a measured 1.2 and 2.8 (Supardan and colleagues, 2019)."], "against_photoemission": "This very pair wasn't compared. In the check's ZrO₂ on GaN, the insulator's conduction edge over the channel's valence edge is 0.32 eV below one group's measured value, and the barrier for holes is 0.75 eV above one group's measured value. Nitrogen moves the valence edge, and this design may miss by another amount.", "percent_of_stacks_with_a_gap": 100.0, "channel_gap_ev": 3.154, "values": {"electron_barrier_ev": 1.889, "hole_barrier_ev": 1.002, "insulator_gap_ev": 6.046, "density_g_cm3": 3.962, "optical_permittivity": 3.604}, "standard_errors_of_sampling": {"electron_barrier_ev": 0.125, "hole_barrier_ev": 0.114, "insulator_gap_ev": 0.102, "density_g_cm3": 0.066, "optical_permittivity": 0.067}, "partly_crystallised_but_counted_with_the_rest": {"stacks": "0 of 10", "cells_of_the_glass": "0 of 6"}, "definitions": "The barrier for holes is the channel's valence edge less the insulator's, and that for electrons is the insulator's conduction edge less the channel's. By our own rule, the glass's valence edge passes over one filled level for every 20 anions, which in oxides usually puts it 0.2 to 0.7 eV under the highest, and with nitrogen can put it further. Its conduction edge passes over up to as many empty levels that are spread over fewer than ten atoms.", "run_times": ["r²SCAN and HSE06 on the channel's crystal in our DFT code (4 atoms): 11 s on 16 vCPUs (Intel Xeon).", "melt, quench and vibrations of the glass with PET-MAD, 6 runs (102 atoms): 2,587 to 2,703 s each on 4 vCPUs (AMD EPYC).", "r²SCAN relaxation of the glass in our DFT code, 6 runs (102 atoms): 166 to 780 s each on 16 vCPUs (AMD EPYC, Intel Xeon).", "levels of the glass in our DFT code, once with HSE06 and twice with dielectric-dependent PBE0, 6 runs (102 atoms): 200 to 334 s each on 16 vCPUs (AMD EPYC, Intel Xeon).", "melt and quench of the insulator on the channel with PET-MAD, 10 runs (293 atoms): 1,430 to 2,795 s each on 16 vCPUs (AMD EPYC, Intel Xeon).", "r²SCAN relaxation of the stack in our DFT code, 10 runs (383 atoms): 269 to 546 s each on 16 vCPUs (AMD EPYC, Intel Xeon)."]}